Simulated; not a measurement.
{"formula": "La2Pt3Ga2", "space_group": "Cmcm", "property": "orbital make-up of the electronic states", "method": {"name": "r²SCAN, with Löwdin's projections of the states", "program": "our DFT code", "known_error": "In our tests on 61 crystals, our DFT code and VASP agreed within 0.05 eV on a centre and 1 point on a share nine times in ten, but another choice of orbitals often changes a share by 10 to 60% of itself, and typically moves a centre by 0.1 eV, or by 0.3 for an early metal's d and 0.7 for a metal's p."}, "notes": ["Our DFT code projects the states on free atoms' orbitals, made orthogonal by Löwdin's method, and our own script averages over energy, so counts and shares are approximate.", "A shell's centre is the mean energy of the middle 80% of its filled states, over all its element's atoms, and its marks are the means around their 10% and 90% points. Its count includes its share of the bonds, so a formally empty shell has one too.", "Energies are from the Fermi level, and states are counted down to −12 eV, or −17 for La 5d, Ga 4s and Ga 4p. A shell may have gaps between its marks, so its centre is a mean and needn't be a level. Weight in a distant band can pull a mark far out, and the centre too.", "Densities of states are of both spins, and are converged to about 5%, except beside narrow peaks and in dips. Those at the Fermi level are averaged over about 0.1 eV, so beside a steep edge they take in its tail.", "The rest of the states lies in shells that aren't named, such as most elements' outer s, or in no orbital, as between the atoms. Most metals' empty p shells aren't projected on, so their neighbours' counts and shares take in part of that weight.", "The d shell of La is wide enough to take in part of the neighbours' states, so its weight in the filled states and at the Fermi level can be too high.", "The f shell of La is empty in the free atom, so its count is mixed in from other states, and its weight in the filled states and at the Fermi level depends much on the projection.", "These states are calculated without spin–orbit coupling, which would split Pt 5d."], "values": {"filled_shells": {"La 5d": {"electrons_per_atom": 2.0, "centre_eV": -3.13, "lower_mark_eV": -5.9, "upper_mark_eV": -0.4}, "La 4f": {"electrons_per_atom": 0.2, "centre_eV": -2.4, "lower_mark_eV": -4.2, "upper_mark_eV": -0.3}, "Pt 5d": {"electrons_per_atom": 8.9, "centre_eV": -3.47, "lower_mark_eV": -4.7, "upper_mark_eV": -2.2}, "Ga 4s": {"electrons_per_atom": 1.1, "centre_eV": -6.67, "lower_mark_eV": -9.1, "upper_mark_eV": -1.7}, "Ga 4p": {"electrons_per_atom": 2.1, "centre_eV": -3.27, "lower_mark_eV": -7.0, "upper_mark_eV": -0.4}}, "states_at_the_fermi_level_per_eV_per_atom": 0.44, "mean_states_per_eV_per_atom_in_ranges_from_the_fermi_level": {"−1.5 to 0 eV": 0.39, "−0.3 to 0 eV": 0.45, "0 to 0.3 eV": 0.47, "0 to 1.5 eV": 0.55}, "shares_at_the_fermi_level_percent": {"La 5d": 39, "Ga 4p": 24, "Pt 5d": 14, "La 4f": 4, "Ga 4s": 2, "the rest": 17}, "states_at_the_fermi_level_per_eV_per_atom_of_its_element": {"La 5d": 0.59, "La 4f": 0.064, "Pt 5d": 0.14, "Ga 4s": 0.026, "Ga 4p": 0.37}}, "structure": {"cell": {"a": 4.14, "b": 19.302, "c": 7.447}, "sites": [["La", "4c", 0, 0.0619, 0.25], ["La", "4c", 0, 0.8535, 0.25], ["Pt", "4c", 0, 0.2281, 0.25], ["Pt", "8f", 0, 0.4321, 0.0339], ["Ga", "8f", 0, 0.3031, 0.5559]], "relaxed_in": "r²SCAN", "starting_structure": "a calculated one from the Alexandria database"}, "ground_state": {"method": "r²SCAN", "program": "our DFT code", "energy_above_hull_meV_per_atom": 0, "magnetic_order": "none"}, "notes_on_the_results": {"notes": ["Within 1.5 eV of the Fermi level the density of states, per eV and atom and averaged over about 0.1 eV, is highest (0.69) at +1.35 eV. Within 1.5 eV of the Fermi level it is lowest (0.25) at −1.45 eV."]}, "run_times": {"this_property": ["Our DFT code, r²SCAN single point with density of states (14 atoms, 405 k-points, 2,304-point k-mesh for the density of states): 76 s on 16 vCPUs (AMD EPYC)."]}}